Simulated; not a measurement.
{"formula": "PdPt9Zn2", "space_group": "P4/mmm", "property": "orbital make-up of the electronic states", "method": {"name": "r²SCAN, with Löwdin's projections of the states", "program": "our DFT code", "known_error": "In our tests on 61 crystals, our DFT code and VASP agreed within 0.05 eV on a centre and 1 point on a share nine times in ten, but another choice of orbitals often changes a share by 10 to 60% of itself, and typically moves a centre by 0.1 eV, or by 0.3 for an early metal's d and 0.7 for a metal's p."}, "notes": ["Our DFT code projects the states on free atoms' orbitals, made orthogonal by Löwdin's method, and our own script averages over energy, so counts and shares are approximate.", "A shell's centre is the mean energy of the middle 80% of its filled states, over all its element's atoms, and its marks are the means around their 10% and 90% points. Its count includes its share of the bonds, so a formally empty shell has one too.", "In our tests against measurement (in arXiv:1505.05245 and arXiv:2007.11150), r²SCAN put the d states of Zn and Cd 1.6 to 3.2 eV too high.", "Energies are from the Fermi level, and states are counted down to −12 eV, or −17 for Zn 3d. A shell may have gaps between its marks, so its centre is a mean and needn't be a level. Weight in a distant band can pull a mark far out, and the centre too.", "Densities of states are of both spins, and are converged to about 5%, except beside narrow peaks and in dips. Those at the Fermi level are averaged over about 0.1 eV, so beside a steep edge they take in its tail.", "The rest of the states lies in shells that aren't named, such as most elements' outer s, or in no orbital, as between the atoms. Most metals' empty p shells aren't projected on, so their neighbours' counts and shares take in part of that weight.", "These states are calculated without spin–orbit coupling, which would split Pt 5d."], "structure": {"cell": {"a": 3.915, "c": 11.659}, "sites": [["Pd", "1a", 0, 0, 0], ["Pt", "1c", 0.5, 0.5, 0], ["Pt", "2e", 0, 0.5, 0.5], ["Pt", "2h", 0.5, 0.5, 0.3351], ["Pt", "4i", 0, 0.5, 0.1705], ["Zn", "2g", 0, 0, 0.3343]], "relaxed_in": "r²SCAN", "starting_structure": "a calculated one from the Alexandria database"}, "values": {"filled_shells": {"Pd 4d": {"electrons_per_atom": 9.2, "centre_eV": -2.89, "lower_mark_eV": -5.6, "upper_mark_eV": -0.6}, "Pt 5d": {"electrons_per_atom": 9.0, "centre_eV": -3.38, "lower_mark_eV": -6.0, "upper_mark_eV": -0.9}, "Zn 3d": {"electrons_per_atom": 10.0, "centre_eV": -7.23, "lower_mark_eV": -7.6, "upper_mark_eV": -5.9}}, "states_at_the_fermi_level_per_eV_per_atom": 0.8, "mean_states_per_eV_per_atom_in_ranges_from_the_fermi_level": {"−1.5 to 0 eV": 1.08, "−0.3 to 0 eV": 0.74, "0 to 0.3 eV": 0.87, "0 to 1.5 eV": 0.45}, "shares_at_the_fermi_level_percent": {"Pt 5d": 81, "Pd 4d": 7, "the rest": 11}, "states_at_the_fermi_level_per_eV_per_atom_of_its_element": {"Pd 4d": 0.69, "Pt 5d": 0.87, "Zn 3d": 0.009}}, "ground_state": {"method": "r²SCAN", "program": "our DFT code", "energy_above_hull_meV_per_atom": 0, "magnetic_order": "none"}, "notes_on_the_results": {"notes": ["Within 1.5 eV of the Fermi level the density of states, per eV and atom and averaged over about 0.1 eV, is highest (1.51) at the lower end of that range. Within 1.5 eV of the Fermi level it is lowest (0.15) at the upper end of that range."]}, "run_times": {"this_property": ["Our DFT code, r²SCAN single point with density of states (12 atoms, 243 k-points, 1,734-point k-mesh for the density of states): 28 s on 16 vCPUs (AMD EPYC)."]}}